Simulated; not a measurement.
{"fragment": "Rh(C2H4)2Cp", "formula": "RhC9H13", "covered_by": "H*, 28 in the cell, or 15.7 a nm²", "abbreviations": {"Cp": "cyclopentadienyl, C5H5"}, "face": "Rh(211)", "about": "Part of a network of reactions for the thermal atomic layer deposition of Rh on itself. The slab was cut from the crystal at rev-vdW-DF2's lattice (a = 3.811 Å), and is 8.4 Å thick, with its lowest 50% of atoms held. It has (111) terraces three atoms wide, between (100) steps. In rev-vdW-DF2's tests of this slab with Cl, CO and an adatom, a finer k-mesh than the energies' moved an energy of adsorption by up to 0.02 eV (1.3%), a wider cell (where the site was the same) by 0.006 eV (0.4%), and more held layers by 0.03 eV (1.7%), where the percentages are of those energies' mean size. The clean slab has no moment in rev-vdW-DF2, but r²SCAN+rVV10 has a magnetic state that is 2 meV an atom lower, which isn't used.", "method": "Plane-wave PAW DFT in our DFT code. rev-vdW-DF2 made the structures and vibrations, from starts that learned potentials proposed, and r²SCAN+rVV10, optB88-vdW and RPBE are single points on those structures. optB88-vdW is close kin to rev-vdW-DF2, so their agreement shows little. RPBE has no dispersion, so it binds large fragments too weakly, to the slab and to each other. A star marks what is adsorbed. Energies are electronic, with no zero-point energy unless they say so. PET-MAD ran with D3 dispersion. The slab is Rh120, with its lowest 60 atoms held, in a cell of 1.78 nm² by 27.5 Å, with a dipole correction. Its k-mesh is 2×2 shifted for structures and 2×2 shifted for energies, which are extrapolated from a Gaussian smearing of 0.2 eV. Each energy had a search for lower electronic states. rev-vdW-DF2's also tested for a magnet, and the other methods have spin only where it found one. In a bond or a structure the slab's atoms are marked (s) and the layer's (l), and z is from the slab's highest atom under the layer alone. Atoms count as bonded within 1.22 times the sum of their covalent radii plus 0.1 Å, and hollows of different stacking aren't told apart. Wavenumbers are with the slab held still, so by the reduced mass the stretch of a bond to one of its atoms is too low, by up to about half where that atom is much the lighter. The layer is held still too, so the stretch of a heavy atom's bond to one of its light atoms can be several times too low. The layer's copies are spectators, and whatever the equation names is added to them. Every structure has that same count, which stay whole on the slab but are arranged anew, and its energy is taken against the layer alone, as its own search arranged it, which needn't be the lowest way. What is added can squeeze the spectators into the rest of a small cell, which can cost more than on a wide face at this coverage. Only a metal atom that is added, bare or in a complex, may bond to spectators, and not if one of its ligands is their like. Any other bond to one counts as another species, and so as another step. Whether such a layer would form, or last at a process's temperature, isn't tested here.", "the_layer_alone_in_rev-vdW-DF2": {"copies_by_their_bonds": {"H to 3 Rh": 17, "H to 2 Rh": 11}}, "known_errors": ["Against 9 binding energies of H, O and small molecules on Ru, Rh and Ir, derived from measurements, the mean absolute error was 0.33 eV (29% of the mean size) in rev-vdW-DF2, 0.49 (43%) in r²SCAN+rVV10, 0.33 (29%) in optB88-vdW and 0.29 (25%) in RPBE. In rev-vdW-DF2, all of them were too strong. RPBE's error is mostly that of NH₃ and two alkanes, which it binds too weakly or not at all. In rev-vdW-DF2, 7 differences between them of over 0.2 eV (0.61 on average) were 25% off, and 100% had the right sign. So rev-vdW-DF2 missed our pass mark (0.2 eV and 25%, with differences under 50% off and 85% right in sign). Trends between faces are barely tested. No measured case had a halogen, a precursor or a large ligand, or was on Mo or a compound.", "In all 26 whole reactions that were checked against tabulated enthalpies (of metal halides, carbonyls and RuO₄), all four methods put the way from the gaseous precursor to the film too far uphill, by a mean 1.6 to 1.9 eV a molecule (47% to 57% of the mean size). Their spread doesn't show this error, and how it's shared among the steps is unknown.", "That check is of clean faces. Among spectators only two values were checked, water's binding among O on Ru and CO's barrier to burning among O on Rh (with 0.44 of a layer, against the measured 0.5), and the mean absolute error was 0.18 eV (20% of the mean size) in rev-vdW-DF2, 0.33 (37%) in r²SCAN+rVV10, 0.18 (21%) in optB88-vdW and 0.27 (30%) in RPBE. These are too few for a pass.", "A lower arrangement may exist. A fragment that is no step's reactant has seldom had such a start.", "Of 161 random states and tops on covered faces, a search twice as long from another seed found one lower by over 0.1 eV for 29 (18%), by 1.12 eV at most, and only a higher one for 25. It found one for 1 of the 2 that had none.", "In 14 random cases with no spin in the narrower cells, VASP's r²SCAN+rVV10 gave the saddles' heights over their two ends within 0.008 eV of this program's on average (1.0% of their mean size), and 0.04 eV at worst."], "search": "The learned potential PET-MAD relaxed 56 starts, and then 32 changes to the lowest. The starts brought the free molecule down onto the layer or into a hole in it, or took its poses from the clean face, so a lower form may lie behind a barrier. One more had DFT's state on the clean face, held while the spectators settled. Another learned potential relaxed the lowest again. DFT relaxed 7 of the proposed structures. The given state is from one that was taken from the path of a step.", "reaction": "Rh(C2H4)2Cp(g) → Rh(C2H4)2(Cp)*", "its_energy_eV": {"covered": {"rev-vdW-DF2": -0.84, "r²SCAN+rVV10": -1.11, "optB88-vdW": -0.94, "RPBE": 0.81, "range": "1.92 eV, 208% of their mean size (0.27 eV without RPBE)", "signs": "differ, but only by RPBE's"}, "clean": {"rev-vdW-DF2": -2.97, "r²SCAN+rVV10": -3.5, "optB88-vdW": -2.9, "RPBE": -0.26}}, "rise_from_the_clean_face_eV": {"rev-vdW-DF2": 2.13, "r²SCAN+rVV10": 2.38, "optB88-vdW": 1.97, "RPBE": 1.08, "range": "1.30 eV, 69% of their mean size (0.41 eV without RPBE)", "signs": "agree"}, "entrance": "PET-MAD pressed the molecule through the layer onto the slab and lifted it off in several ways, and DFT relaxed only the highest point of the lowest one or two, with the height of its centre held and springs that keep its bonds from stretching far, which can raise it. A point whose layer then moved by over 0.8 Å is passed over, so the easiest way in may be lower. It lay 2.2 Å from the slab, and at -0.59 eV against the free molecule in rev-vdW-DF2. So no clear barrier over the gas was seen, but the potential may hide one further in. The layer moved by up to 0.5 Å in that relaxation, so a point further in may lie higher.", "in_rev-vdW-DF2": {"bonded": "Rh to 1 Rh; C to 1 Rh", "bonded_on_the_clean_face": "Rh to 5 Rh; C to 1 Rh (×5)", "bonds_to_the_slab_Å": {"Rh1–Rh(s)": [3.13], "C16–Rh(s)": [2.39]}, "own_bonds_Å": {"Rh1–C2": 2.17, "Rh1–C5": 2.19, "C2–C5": 1.4, "Rh1–C8": 2.17, "Rh1–C11": 2.15, "C8–C11": 1.4, "Rh1–C14": 2.26, "Rh1–C16": 2.38, "C14–C16": 1.45, "Rh1–C18": 2.25, "C16–C18": 1.45, "Rh1–C20": 2.25, "C18–C20": 1.43, "Rh1–C22": 2.25, "C14–C22": 1.42, "C20–C22": 1.42}, "bader_charge_e": 0.42, "bader_charges_e": {"Rh1": 0.53, "C2": -0.08, "C5": -0.09, "C8": -0.1, "C11": -0.08, "C14": -0.09, "C16": -0.13, "C18": -0.09, "C20": -0.06, "C22": -0.06}, "work_function_eV": {"the_layer_alone": 5.64, "with_it": 4.37}, "wavenumbers_cm-1": "31 44 55 63 85 99 128 162 170 195 201 238 297 305 313 360 380 461 482 534 559 649 696 699 798 805 809 810 811 828 882 908 909 919 942 944 963 966 979 990 1028 1049 1091 1181 1189 1212 1219 1231 1290 1343 1389 1402 1417 1423 1488 1497 2804 3020 3025 3030 3030 3093 3102 3113 3115 3126 3126 3138 3151", "to_the_nearest_spectators_Å": ["H10–H(l) 2.28", "H6–H(l) 2.33", "H19–H(l) 2.48"], "structure_Å": "Rh1 0.00 0.00 3.05; C2 1.32 -1.54 3.84; H3 0.75 -2.46 3.94; H4 1.79 -1.18 4.76; C5 1.79 -1.16 2.58; H6 1.63 -1.82 1.72; H7 2.65 -0.48 2.48; C8 1.16 1.77 2.59; H9 0.48 2.58 2.33; H10 1.92 1.55 1.84; C11 1.35 1.42 3.94; H12 2.28 0.92 4.25; H13 0.85 1.97 4.73; C14 -2.03 0.99 3.05; H15 -2.19 2.02 2.73; C16 -2.21 -0.17 2.21; H17 -2.97 -0.24 1.40; C18 -1.84 -1.30 3.05; H19 -1.85 -2.34 2.73; C20 -1.61 -0.84 4.38; H21 -1.38 -1.46 5.24; C22 -1.73 0.58 4.38; H23 -1.59 1.24 5.24; Rh(s) -1.08 -0.03 0.11; H(l) 3.57 0.92 0.40; H(l) 1.70 -0.81 -0.38; H(l) -2.38 -3.01 0.40"}, "notes": ["Rh(C2H4)2(Cp)* is bound differently on the clean face (Rh to 5 Rh; C to 1 Rh (×5)), so the two faces' values are of unlike states."], "doubts": ["Some of these results are doubtful; see the notes after them."], "notes_on_the_results": {"doubts": ["In rev-vdW-DF2 1 of 7 starts of Rh(C2H4)2(Cp)* didn't stay as they were. The lowest of those became Rh(C2H4)2* + (Cp)*, 0.12 eV below the given state, which may be short-lived.", "Rh(C2H4)2(Cp)* on the clean face has a ring that lies on the slab, and holds its Rh by only one carbon, so it's well on the way to splitting.", "In rev-vdW-DF2 3 of 4 starts of Rh(C2H4)2(Cp)* on the clean face didn't stay as they were. The lowest of those became Rh(C2H4)* + (Cp)* + C2H4*, 1.59 eV below the given state, which may be short-lived."]}, "run_times": ["a search for a fragment's layers with the learned potential PET-MAD (162 atoms): 3,652 s on 16 vCPUs (AMD EPYC).", "anneals by molecular dynamics, and relaxations with a learned potential, and not DFT (148 atoms): 114 s on one shared H100.", "relaxations with a learned potential, and not DFT, 2 runs (148 to 171 atoms): 1 to 6 s each on one shared H100.", "rev-vdW-DF2 relaxation of a slab in our DFT code, 11 runs (148 to 171 atoms): 104 to 2,416 s each on 16 vCPUs (AMD EPYC, Intel Xeon).", "rev-vdW-DF2 single point on a slab in our DFT code, with a search for lower electronic states, 7 runs (148 to 171 atoms): 59 to 1,147 s each on 16 vCPUs (AMD EPYC, Intel Xeon).", "a search for a fragment's poses with the learned potential PET-MAD (143 atoms): 2,230 s on 16 vCPUs (AMD EPYC).", "a search for a fragment's poses among spectators with the learned potential PET-MAD, 2 runs (171 atoms): 1,559 to 2,168 s each on 16 vCPUs (AMD EPYC).", "a search for spectators' places around a held fragment with the learned potential PET-MAD (171 atoms): 423 s on 16 vCPUs (Intel Xeon).", "r²SCAN+rVV10 single point on a slab in our DFT code, with a search for lower electronic states, 4 runs (148 to 171 atoms): 248 to 759 s each on 16 vCPUs (AMD EPYC, Intel Xeon).", "optB88-vdW single point on a slab in our DFT code, with a search for lower electronic states, 4 runs (148 to 171 atoms): 73 to 195 s each on 16 vCPUs (AMD EPYC, Intel Xeon).", "RPBE single point on a slab in our DFT code, with a search for lower electronic states, 4 runs (148 to 171 atoms): 62 to 114 s each on 16 vCPUs (AMD EPYC).", "rev-vdW-DF2 force constants of an adsorbate by finite differences in our DFT code, 4 runs (171 atoms): 1,913 to 2,787 s each on 16 vCPUs (AMD EPYC, Intel Xeon).", "rev-vdW-DF2 relaxation with a molecule's height held in our DFT code, with the learned potential PET-MAD choosing the steps, 2 runs (171 atoms): 708 to 904 s each on 16 vCPUs (AMD EPYC)."]}